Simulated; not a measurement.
{"formula": "LaCuO3", "space_group": "R-3c", "property": "vacancy", "of": {"defect": "Cu vacancy", "charge": 0}, "method": {"name": "r²SCAN supercell, relaxed in a fixed cell", "program": "dft", "known_error": "In 25 pure metals the vacancy's energy was 0.3 eV from the measured one on average and up to 1.1 eV off, and five vacancies other than O's in compounds with a gap were 0.2 to 1.1 eV too low; no alloy or metallic compound was checked, and of magnetic compounds only two oxides, whose O vacancies were 0.3 and 0.9 eV too high."}, "notes": ["It is in an antiferromagnetic supercell of 80 atoms that repeats every 10.8 Å.", "In the compound the chemical potential of Cu is at most its element's, and wherever it is lower, the vacancy costs less by as much.", "Only the neutral defect was calculated, though in a crystal with a gap a charged one may cost less.", "The remaining notes are on the crystal's structure and ground state.", "The measured crystal that matches it was made under high pressure, and may be only metastable at normal pressure.", "r²SCAN can choose the wrong magnetic order, or give one to a crystal that really has none."], "caution": "Some of these results are doubtful; see the notes after them.", "structure": {"cell": {"a": 5.495, "c": 13.176}, "sites": [["La", "6a", 0, 0, 0.25], ["Cu", "6b", 0, 0, 0], ["O", "18e", 0.4471, 0, 0.25]], "relaxed_in": "r²SCAN", "starting_structure": "a measured one from the Crystallography Open Database"}, "values": {"formation_energy_with_its_atom_put_in_its_element_eV": 4.02, "the_same_with_no_atom_moved_eV": 5.23, "element_as": "fcc Cu (space group Fm-3m)", "change_of_net_moment_muB": null}, "ground_state": {"method": "r²SCAN", "program": "dft", "energy_above_hull_meV_per_atom": 0, "magnetic_order": "antiferromagnetic"}, "notes_on_the_results": {"notes": ["Relaxing moves the nearest atoms: 6 O by 0.10 Å outwards.", "It has a net moment of 0.48 μB. This cell's electrons don't divide between the spins in whole numbers, as a lone defect's would, so its moment is unsure. The crystal's gap in r²SCAN is 0.45 eV, and the vacancy leaves 3.0 empty states in it, about 0.1 eV above the valence band (from −0.5 to 0.5 eV in this cell).", "Many real oxides, nitrides and halides trap a hole on one or two anions beside a cation's vacancy, and a functional without exact exchange tends to spread it. So such a vacancy's empty levels may lie much deeper in the gap, and nothing here shows that it is a shallow acceptor.", "A learned potential (PET-OMat) gave DFT its first guess, and found no other low minimum by pushing the atoms around this vacancy. Three further starting structures for DFT had a new bond between two of the vacancy's anions. Those gave no clearly lower form. Also relaxed: the same site from a starting structure with bonded anions, 0.84 eV higher (its largest move is O's 1.01 Å and its shortest new contact is O–O at 1.44 Å); the same site from a starting structure with bonded anions, 0.96 eV higher (its largest move is O's 1.15 Å and its shortest new contact is O–O at 1.43 Å); the same site from a starting structure with bonded anions, 3.40 eV higher (its largest move is O's 1.35 Å, its shortest new contact is O–O at 1.23 Å and its highest filled level lies about 0.2 eV above the valence band).", "The remaining notes are on the crystal's structure and ground state.", "Without a U, the gap in r²SCAN of a compound with moments on an open d shell can be several times too narrow."]}, "run_times": {"this_property": ["The learned potential PET-OMat, relaxations of a supercell with a vacancy (79 atoms, 1 defect position): 77 s on 16 vCPUs (AMD EPYC).", "r²SCAN relaxation in a fixed cell, 5 runs (16 k-points, spin-polarised): from 41 s (80 atoms, 5 steps) to 3.8 min (79 atoms, 8 steps) on 16 vCPUs (AMD EPYC), summing to 12 min.", "r²SCAN single point, 8 runs (spin-polarised): from 10 s (10 atoms, 400 k-points) to 2.3 min (79 atoms, 16 k-points) on 16 vCPUs (AMD EPYC), summing to 8.6 min.", "r²SCAN single point (10 atoms, 128 k-points, spin-polarised): 8 s on 4 vCPUs (AMD EPYC).", "Together these used 5.8 vCPU-hours.", "Its runs, timed or not, include those on the perfect crystal, but not any shared ones behind its element's energy."]}}